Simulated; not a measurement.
{"formula": "HoPO4", "space_group": "I4_1/amd", "property": "the electronic and static permittivities, Born charges and optical vibrations at Γ", "method": {"name": "the dielectric response, starting from the crystal as relaxed in B3LYP", "program": "our DFT code", "run_in": "B3LYP", "as_run": ["Our DFT code calculated the response to a field and the vibrations at Γ by perturbation theory in B3LYP, for the relaxed crystal."], "by_quantity": ["birefringence: B3LYP, of the electrons alone, at long wavelengths; in size", "refractive index: B3LYP, of the electrons alone, at long wavelengths"], "in_general": "Perturbation theory gives the electronic permittivity and, except in most magnets, the Born charges. Where it can't take the ground state's functional, another stands in. Harmonic vibrations give the ions' part. Against measurements, r²SCAN's electronic permittivity was typically 5% off (HSE06's 2%), at worst 31% high or 66% low, and the top frequency 3%. Across 120 crystals, r²SCAN's static permittivity was typically 4% off below 20, and 21% above. Our DFT code gives the electrons' response and force constants. A repeat uses VASP. Our own scripts take slopes where runs give only forces or Berry phases, impose symmetry and sum rules, find the modes, and apply Gonze and Lee's formulas.", "caveats": ["Our PAW files hold the 4f electrons of Ho in the core, as those of a trivalent ion, so its 4f moments and levels are left out unless a method treats that shell by name."]}, "notes": ["Our DFT code calculated the response to a field and the vibrations at Γ by perturbation theory in B3LYP, for the relaxed crystal."], "structure": {"origin_choice": 2, "cell": {"a": 6.925, "c": 6.04}, "sites": [["Ho", "4a", 0, 0.75, 0.125], ["P", "4b", 0, 0.25, 0.375], ["O", "16h", 0, 0.0762, 0.2152]], "relaxed_in": "B3LYP", "starting_structure": "a measured one from the Crystallography Open Database"}, "values": {"electronic_permittivity": 3.0, "static_permittivity": 8.7, "refractive_index": 1.732, "birefringence": 0.098, "lowest_optical_vibration_at_Γ_in_cm⁻¹": 132, "highest_vibration_at_Γ_without_the_longitudinal_shift_in_cm⁻¹": 1049, "highest_vibration_at_Γ_with_the_longitudinal_shift_in_cm⁻¹": 1180}, "notes_on_the_results": {"notes": ["Electronic permittivity ε∞, with the ions held: 2.88 in the plane of a and b and 3.23 along c, with a mean of 3.00. Well below the gap and above the vibrations, the mean gives a refractive index of 1.732, and the birefringence is 0.098, with the higher index for a field along c.", "Born charges in e, as means over directions: Ho +3.90, P +3.73 (principal values +3.40, +3.40 and +4.39), O −1.91 (principal values −2.87, −1.79 and −1.06).", "Static permittivity, with the ions free and the cell held: 8.32 in the plane of a and b and 9.37 along c, with a mean of 8.67. Of the 5.67 that the ions add to the mean, 2.85 comes from the vibration at 190 cm⁻¹ (kinetic energy 47% O, 36% Ho and 18% P), 1.67 from that at 259 cm⁻¹ (54% O, 35% Ho and 10% P) and 0.51 from that at 977 cm⁻¹ (58% O and 42% P). The polar vibrations' mean frequency, weighted by what each adds and taken over inverse squares, is 231 cm⁻¹.", "Optical vibrations at Γ, without the longitudinal shift, run from 132 to 1049 cm⁻¹, and number 33. The lowest one's kinetic energy is 83% Ho and 10% O, and the highest one's 60% O and 40% P. With the field that a long polar wave brings, the highest frequency in any direction is 1180 cm⁻¹, and that vibration's kinetic energy is 52% O and 48% P."]}, "run_times": {"this_calculation": ["Our DFT code, B3LYP DFPT Γ-point phonons with their ground state (12 atoms, 4×4×4 k-mesh): 7.3 min on 16 vCPUs (Intel Xeon).", "Our DFT code, B3LYP single point (12 atoms, 3×3×3 k-mesh): 18 s on 16 vCPUs (Intel Xeon).", "Our DFT code, B3LYP DFPT permittivity and Born charges with their ground state (12 atoms, 3×3×3 k-mesh): 38 s on 16 vCPUs (AMD EPYC).", "Together these used 2.2 vCPU-hours."]}}